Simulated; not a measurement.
{"formula": "SrY2O4", "space_group": "Pnma", "property": "point defect", "of": {"defect": "La on Sr's site"}, "method": {"name": "r²SCAN supercell at one k-point, searched from several starting structures in PBEsol, corrected for its size, and set against HSE06's band edges, with the energies of the states that are stable or nearly so from a larger supercell of 168 atoms", "program": "VASP 6.6.1, with our DFT code for the band edges and the permittivity, and pydefect 0.10.1 for the correction", "known_error": "Twenty donors' levels were 0.15 eV from measured ones on average, but the seven deeper than 0.1 eV were 0.4 off and the worst 1.4; formation energies were 0.5 eV off for Schottky and Frenkel pairs, nearly all in halides, and a like calculation of neutral oxygen vacancies was 0.8 eV off; those tests had no larger supercell."}, "notes": ["Charges from +1 to −1 were calculated, in a supercell of 84 atoms whose images lie 10.1 Å apart. There, at one mean-value k-point, away from Γ, VASP relaxed 19 defect structures with PBEsol, and then, with r²SCAN, the best at each charge that the defect held. A relaxation stops, often at its first step in the second functional, once it is predicted to gain under 4 meV more in the first or 8 meV in the second, and that gain is counted. One that runs out of steps may have up to 50 meV left. The size correction (after Kumagai and Oba) uses a static permittivity of 17 to 22 by axis.", "The remaining notes are on the crystal's structure and ground state.", "The gap in r²SCAN is typically 20 to 30% too narrow, by our tests."], "caution": "Some of these results are doubtful; see the notes after them.", "structure": {"cell": {"a": 10.072, "b": 3.409, "c": 11.92}, "sites": [["Sr", "4c", 0.2472, 0.25, 0.1496], ["Y", "4c", 0.0769, 0.25, 0.3879], ["Y", "4c", 0.0771, 0.25, 0.8895], ["O", "4c", 0.075, 0.25, 0.5773], ["O", "4c", 0.2886, 0.25, 0.8249], ["O", "4c", 0.3742, 0.25, 0.5199], ["O", "4c", 0.4853, 0.25, 0.2839]], "relaxed_in": "r²SCAN", "starting_structure": "a measured one from the Crystallography Open Database"}, "values": {"host_band_gap_eV": 5.31, "stable_charges": [1, 0], "further_charges_may_be_stable": true, "transition_levels": [{"charges": "+1/0", "above_valence_band_eV": null, "below_conduction_band_eV": null}], "formation_energy_with_fermi_level_at_valence_band_top_eV": {"+1": -4.08, "0": null, "-1": 6.08}, "formation_energy_with_fermi_level_in_mid_gap_eV": -1.43, "growth_for_these_energies": {"favours_the_defect": "most", "chemical_potentials_from_elements_at_0_K_eV": {"La": -0.17, "Sr": 0.0}, "in_equilibrium_with": ["elemental Sr", "solid Y₂O₃ from the Materials Project", "solid La₂O₃ from the Materials Project"]}, "unpaired_electrons": {"+1": 0, "0": 1}}, "ground_state": {"method": "r²SCAN", "program": "our DFT code", "energy_above_hull_meV_per_atom": 0, "magnetic_order": "none"}, "notes_on_the_results": {"notes": ["Aligned by the mean electrostatic potential, HSE06's valence-band top lies 0.75 eV below r²SCAN's, and its conduction-band bottom 0.27 eV above r²SCAN's, whose gap is 4.29 eV with the supercell's settings. Unless it is said below, a deep level stays put while those edges move, so its depth changes by that edge's shift.", "With r²SCAN, VASP also relaxed the states that are stable or nearly so in a larger supercell, of 168 atoms whose images lie 14.4 Å apart, and corrected them likewise. That changed their energies by −0.01 eV at +1, +0.01 eV at 0, +0.01 eV at 0 with the electron trapped and +0.02 eV at −1. The results include those changes, while the structures, the relaxation that follows a capture and any other state's energy are the first cell's. Counting from the valence-band top, the first cell alone gave (+1/0) at 4.71 eV. Not all of that is settled.", "It isn't known whether the defect can turn negative.", "At a charge of +1, it has 8 O at 2.51 to 2.77 Å, where Sr had 8 O at 2.61 to 2.88 Å. At a charge of 0 the defect has the localised electron. 48% of its orbital is on one La, with 11% on one Y nearby. The La's 8 bonds to O, of 2.51 to 2.77 Å, change by between −0.07 and +0.13 Å.", "The following capture's numbers are only for information, and aren't settled, since the energy of one of its two charges isn't. At a charge of 0 the defect can capture a hole from the valence-band top, which frees 4.73 eV. The atoms then move, by 1.6 amu^½ Å in mass-weighted distance, and give 0.69 eV to phonons, so the emission peaks at 4.04 eV. Of that relaxation, 0.35 eV is the correction for the cell's size, mostly for the ions' polarisation beyond it. The motion and its forces are only those within the cell. By the forces that set off that motion, the phonons' mean energy is 56 meV, and so the Huang–Rhys factor is 12. That makes the band 0.46 eV wide at half its height in the cold, and 0.52 eV at 300 K. The two states' parabolas cross 5.9 eV up, which is the classical barrier to capture without light. Any error in HSE06's gap passes into these energies.", "Where La has a partly filled d or f shell, its levels are less sure, since r²SCAN misplaces such a shell. At a charge of −1 the extra electrons spread widely from each of the search's usual starting structures that settled in PBEsol, whose conduction band lies too low. So four distorted starting structures were relaxed again at a k-point where that band lies 0.69 eV higher. The lowest structure that kept those electrons localised was relaxed in r²SCAN at the usual k-point, and kept them there too.", "At a charge of 0 the electron settles on La, whose empty 4f levels r²SCAN puts too low, so that charge's energy and levels aren't settled.", "These numbers aren't settled, and are only for information. With the Fermi level at the valence-band top, the formation energy came out at 0.65 eV at a charge of 0. A localised carrier's energy is from an orbital of the distorted cell without it, and moves with its band edge from r²SCAN to HSE06. Counted from the valence-band top, the runs put the level (+1/0) at 4.73 eV.", "O₂ is taken as no richer than at 1000 K and 1 bar, and all else is at 0 K. With the Fermi level less than 4.08 eV above the valence-band top its energy is below zero, so it would form until it had pushed the Fermi level back.", "Only the nearest neighbours are listed, so longer bonds may be left out. HSE06 often makes so wide a gap too narrow, by a few tenths of an eV or, in the widest, by over 2 eV, so levels may lie further from one edge or both than is given, and one just inside the true gap may be missed. The edges' error also passes into the formation energies of charged states, and of those with a shallow or localised carrier."]}, "run_times": {"this_property": ["Our DFT code, r²SCAN single point (28 atoms, 24 k-points): 5 s on 16 vCPUs (AMD EPYC).", "Our DFT code, HSE06 single point with band energies (28 atoms, 12 k-points, bands at 5 k-points): 2.6 min on 16 vCPUs (AMD EPYC).", "Our DFT code, r²SCAN single point with band energies (28 atoms, 48 k-points, bands at 4 k-points): 25 s on 4 vCPUs (Intel Xeon 6975P-C).", "Our DFT code, r²SCAN DFPT Γ-point phonons, permittivity and Born charges with their ground state (28 atoms, 24 k-points, further k-points of its own for the field's response): 80 s on 16 vCPUs (AMD EPYC).", "pydefect, finite-size charge corrections, 28 runs: 2 to 8 s each on 4 vCPUs, summing to 92 s.", "Its runs, timed or not, include those on the perfect crystal, and any on an element, but not those behind its hull of competing phases."]}}